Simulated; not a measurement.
{"material": "amorphous P₀.₇Si₀.₃O₂.₀₁N₀.₂₂ on GaN", "family": "amorphous insulators on GaN and silicon carbide", "design": {"channel": "GaN", "host": "P", "guest": "Si", "share": 0.3, "nitrogen": 0.1}, "what": "one periodic stack of amorphous P₀.₇Si₀.₃O₂.₀₁N₀.₂₂ and GaN(0001), with two interfaces", "formula": "Ga120H18N130O81P26Si11", "method": "Quenched from the melt with the learned potential PET-MAD, and partly relaxed in r²SCAN with the channel's inner planes held. The barriers use this stack's line-up, HSE06 edges for the channel, and dielectric-dependent PBE0 edges for the vibrating glass. The channel is two mirrored halves, whose backs are capped with hydrogen and face each other across a gap.", "check_against_measurements": {"summary": "Barriers for holes were compared with 18 photoemission values from three groups, mostly of simple oxides on GaN. A change of insulator within one group's values was 0.63 eV off, against 1.03 eV for predicting no change, but among the metal oxides alone it was hardly better than predicting no change. Barriers for electrons failed the same check (1.6 eV off, no better than no change), and oxynitrides, the interface's own dipole and the other properties are unchecked.", "properties": {"barrier for holes": {"bar": "missed, with an error in a change of 0.63 eV, where 0.5 was allowed and predicting no change gives 1.03", "least_change_taken_as_resolved": "0.65 eV"}}, "failed": {"barrier for electrons": "an error in a change of 1.63 eV, against a bar of 0.50 and 1.60 for predicting no change"}}, "known_limit": "Against 12 measured cases on GaN and SiC, ten of this method's conduction edges were within about 0.8 eV, as often high as low. MgO's was about 3 eV too low, and that of an oxide of Al and Ti 1.5 eV too high. So a change in the barrier for electrons between insulators was no better than predicting none.", "caveats": ["By our own rule, a cell is partly crystallised if its cations' strongest Bragg peak is over half a perfect crystal's. Glassy ones have 0.15 to 0.4 of it, and some lie between.", "The hybrid's gaps of these glasses can miss those of real films by about 2 eV either way. Silica's is 9.9 eV against a measured 8.9 (Afanas'ev and Stesmans, 2000), and MgO's barriers on GaN are 2.3 eV for holes and 0.1 for electrons, against a measured 1.2 and 2.8 (Supardan and colleagues, 2019)."], "quench_ps": 13.8, "partly_crystallised": false, "strongest_bragg_peak_of_the_cations": 0.232, "barriers_ev": {"electrons": null, "holes": null}, "r2scan_gap_at_one_k_point_ev": 0.196, "largest_force_left_ev_angstrom": 0.062, "structure_from_learned_potential": {"lattice_angstrom": [[9.567, 5.524, 0.0], [-9.567, 5.524, 0.0], [0.0, 0.0, 50.628]], "sites_fractional": [["Ga", 0.9899, 0.4894, 0.555], ["Ga", 0.165, 0.8328, 0.5564], ["Ga", 0.0002, 0.9958, 0.5531], ["Ga", 0.1619, 0.3247, 0.553], ["Ga", 0.3275, 0.6624, 0.5538], ["Ga", 0.3322, 0.1617, 0.5528], ["Ga", 0.4942, 0.4993, 0.5546], ["Ga", 0.6663, 0.8332, 0.5514], ["Ga", 0.4952, 0.0001, 0.5548], ["Ga", 0.6643, 0.3315, 0.5548], ["Ga", 0.8296, 0.6624, 0.5559], ["Ga", 0.8286, 0.1602, 0.5511], ["N", 0.1584, 0.6595, 0.5433], ["N", 0.3314, 0.9967, 0.5399], ["N", 0.166, 0.1623, 0.5407], ["N", 0.327, 0.4948, 0.5414], ["N", 0.4956, 0.8317, 0.5422], ["N", 0.4989, 0.3347, 0.5427], ["N", 0.6629, 0.6617, 0.5418], ["N", 0.8348, 0.9951, 0.5397], ["N", 0.6621, 0.1654, 0.5413], ["N", 0.8297, 0.4973, 0.5418], ["N", 0.9952, 0.8271, 0.5424], ["N", 0.9978, 0.3284, 0.5413], ["Ga", 0.165, 0.6663, 0.5038], ["Ga", 0.3329, 0.9991, 0.5025], ["Ga", 0.1668, 0.1658, 0.5024], ["Ga", 0.3328, 0.4994, 0.5028], ["Ga", 0.4989, 0.8338, 0.503], ["Ga", 0.5002, 0.3337, 0.5033], ["Ga", 0.6668, 0.6652, 0.503], ["Ga", 0.8342, 0.9992, 0.5018], ["Ga", 0.6648, 0.1664, 0.5028], ["Ga", 0.833, 0.4999, 0.5033], ["Ga", 0.9997, 0.8321, 0.5035], ["Ga", 0.0002, 0.3335, 0.5026], ["N", 0.0, 0.5, 0.4902], ["N", 0.1667, 0.8333, 0.4902], ["N", 0.0, 0.0, 0.4902], ["N", 0.1667, 0.3333, 0.4902], ["N", 0.3333, 0.6667, 0.4902], ["N", 0.3333, 0.1667, 0.4902], ["N", 0.5, 0.5, 0.4902], ["N", 0.6667, 0.8333, 0.4902], ["N", 0.5, 0.0, 0.4902], ["N", 0.6667, 0.3333, 0.4902], ["N", 0.8333, 0.6667, 0.4902], ["N", 0.8333, 0.1667, 0.4902], ["Ga", 0.0, 0.5, 0.4516], ["Ga", 0.1667, 0.8333, 0.4516], ["Ga", 0.0, 0.0, 0.4516], ["Ga", 0.1667, 0.3333, 0.4516], ["Ga", 0.3333, 0.6667, 0.4516], ["Ga", 0.3333, 0.1667, 0.4516], ["Ga", 0.5, 0.5, 0.4516], ["Ga", 0.6667, 0.8333, 0.4516], ["Ga", 0.5, 0.0, 0.4516], ["Ga", 0.6667, 0.3333, 0.4516], ["Ga", 0.8333, 0.6667, 0.4516], ["Ga", 0.8333, 0.1667, 0.4516], ["N", 0.1667, 0.6667, 0.4389], ["N", 0.3333, 1.0, 0.4389], ["N", 0.1667, 0.1667, 0.4389], ["N", 0.3333, 0.5, 0.4389], ["N", 0.5, 0.8333, 0.4389], ["N", 0.5, 0.3333, 0.4389], ["N", 0.6667, 0.6667, 0.4389], ["N", 0.8333, 1.0, 0.4389], ["N", 0.6667, 0.1667, 0.4389], ["N", 0.8333, 0.5, 0.4389], ["N", 0.0, 0.8333, 0.4389], ["N", 1.0, 0.3333, 0.4389], ["Ga", 0.1667, 0.6667, 0.4003], ["Ga", 0.3333, 1.0, 0.4003], ["Ga", 0.1667, 0.1667, 0.4003], ["Ga", 0.3333, 0.5, 0.4003], ["Ga", 0.5, 0.8333, 0.4003], ["Ga", 0.5, 0.3333, 0.4003], ["Ga", 0.6667, 0.6667, 0.4003], ["Ga", 0.8333, 1.0, 0.4003], ["Ga", 0.6667, 0.1667, 0.4003], ["Ga", 0.8333, 0.5, 0.4003], ["Ga", 0.0, 0.8333, 0.4003], ["Ga", 1.0, 0.3333, 0.4003], ["N", 0.0, 0.5, 0.3876], ["N", 0.1667, 0.8333, 0.3876], ["N", 0.0, 0.0, 0.3876], ["N", 0.1667, 0.3333, 0.3876], ["N", 0.3333, 0.6667, 0.3876], ["N", 0.3333, 0.1667, 0.3876], ["N", 0.5, 0.5, 0.3876], ["N", 0.6667, 0.8333, 0.3876], ["N", 0.5, 0.0, 0.3876], ["N", 0.6667, 0.3333, 0.3876], ["N", 0.8333, 0.6667, 0.3876], ["N", 0.8333, 0.1667, 0.3876], ["Ga", 0.0, 0.5, 0.349], ["Ga", 0.1667, 0.8333, 0.349], ["Ga", 0.0, 0.0, 0.349], ["Ga", 0.1667, 0.3333, 0.349], ["Ga", 0.3333, 0.6667, 0.349], ["Ga", 0.3333, 0.1667, 0.349], ["Ga", 0.5, 0.5, 0.349], ["Ga", 0.6667, 0.8333, 0.349], ["Ga", 0.5, 0.0, 0.349], ["Ga", 0.6667, 0.3333, 0.349], ["Ga", 0.8333, 0.6667, 0.349], ["Ga", 0.8333, 0.1667, 0.349], ["N", 0.1667, 0.6667, 0.3363], ["N", 0.3333, 1.0, 0.3363], ["N", 0.1667, 0.1667, 0.3363], ["N", 0.3333, 0.5, 0.3363], ["N", 0.5, 0.8333, 0.3363], ["N", 0.5, 0.3333, 0.3363], ["N", 0.6667, 0.6667, 0.3363], ["N", 0.8333, 1.0, 0.3363], ["N", 0.6667, 0.1667, 0.3363], ["N", 0.8333, 0.5, 0.3363], ["N", 0.0, 0.8333, 0.3363], ["N", 1.0, 0.3333, 0.3363], ["H", 0.3333, 1.0, 0.3162], ["H", 0.1667, 0.1667, 0.3162], ["H", 0.3333, 0.5, 0.3162], ["H", 0.5, 0.8333, 0.3162], ["H", 0.6667, 0.6667, 0.3162], ["H", 0.6667, 0.1667, 0.3162], ["H", 0.8333, 0.5, 0.3162], ["H", 0.0, 0.8333, 0.3162], ["H", 1.0, 0.3333, 0.3162], ["Ga", 0.0026, 0.4957, 0.0005], ["Ga", 0.1651, 0.8258, 0.9981], ["Ga", 0.0036, 0.0107, 0.0001], ["Ga", 0.1713, 0.3355, 0.0025], ["Ga", 0.3376, 0.6634, 0.0012], ["Ga", 0.3369, 0.1664, 0.0024], ["Ga", 0.5025, 0.4973, 0.0008], ["Ga", 0.6701, 0.8342, 0.999], ["Ga", 0.5019, 0.9977, 0.0014], ["Ga", 0.6683, 0.3344, 0.0012], ["Ga", 0.8421, 0.6738, 0.9957], ["Ga", 0.8329, 0.1643, 0.002], ["N", 0.1694, 0.6632, 0.0125], ["N", 0.3316, 0.9939, 0.0117], ["N", 0.1726, 0.1695, 0.0137], ["N", 0.3411, 0.5011, 0.0143], ["N", 0.5047, 0.8331, 0.0129], ["N", 0.5032, 0.3329, 0.0146], ["N", 0.6725, 0.6669, 0.0104], ["N", 0.833, 0.9973, 0.0135], ["N", 0.6667, 0.1669, 0.0129], ["N", 0.8377, 0.5045, 0.0109], ["N", 0.0047, 0.8402, 0.0108], ["N", 0.9999, 0.3294, 0.014], ["Ga", 0.1672, 0.6664, 0.0511], ["Ga", 0.3324, 0.9983, 0.051], ["Ga", 0.1671, 0.1668, 0.0519], ["Ga", 0.3349, 0.5004, 0.0521], ["Ga", 0.5013, 0.8331, 0.0514], ["Ga", 0.5004, 0.3337, 0.0522], ["Ga", 0.6682, 0.667, 0.0502], ["Ga", 0.8332, 0.999, 0.0516], ["Ga", 0.6667, 0.1669, 0.0516], ["Ga", 0.8342, 0.5017, 0.0505], ["Ga", 0.0004, 0.8341, 0.0502], ["Ga", 0.9999, 0.333, 0.052], ["N", 0.0, 0.5, 0.0639], ["N", 0.1667, 0.8333, 0.0639], ["N", 0.0, 0.0, 0.0639], ["N", 0.1667, 0.3333, 0.0639], ["N", 0.3333, 0.6667, 0.0639], ["N", 0.3333, 0.1667, 0.0639], ["N", 0.5, 0.5, 0.0639], ["N", 0.6667, 0.8333, 0.0639], ["N", 0.5, 0.0, 0.0639], ["N", 0.6667, 0.3333, 0.0639], ["N", 0.8333, 0.6667, 0.0639], ["N", 0.8333, 0.1667, 0.0639], ["Ga", 0.0, 0.5, 0.1026], ["Ga", 0.1667, 0.8333, 0.1026], ["Ga", 0.0, 0.0, 0.1026], ["Ga", 0.1667, 0.3333, 0.1026], ["Ga", 0.3333, 0.6667, 0.1026], ["Ga", 0.3333, 0.1667, 0.1026], ["Ga", 0.5, 0.5, 0.1026], ["Ga", 0.6667, 0.8333, 0.1026], ["Ga", 0.5, 0.0, 0.1026], ["Ga", 0.6667, 0.3333, 0.1026], ["Ga", 0.8333, 0.6667, 0.1026], ["Ga", 0.8333, 0.1667, 0.1026], ["N", 0.1667, 0.6667, 0.1152], ["N", 0.3333, 1.0, 0.1152], ["N", 0.1667, 0.1667, 0.1152], ["N", 0.3333, 0.5, 0.1152], ["N", 0.5, 0.8333, 0.1152], ["N", 0.5, 0.3333, 0.1152], ["N", 0.6667, 0.6667, 0.1152], ["N", 0.8333, 1.0, 0.1152], ["N", 0.6667, 0.1667, 0.1152], ["N", 0.8333, 0.5, 0.1152], ["N", 0.0, 0.8333, 0.1152], ["N", 1.0, 0.3333, 0.1152], ["Ga", 0.1667, 0.6667, 0.1539], ["Ga", 0.3333, 1.0, 0.1539], ["Ga", 0.1667, 0.1667, 0.1539], ["Ga", 0.3333, 0.5, 0.1539], ["Ga", 0.5, 0.8333, 0.1539], ["Ga", 0.5, 0.3333, 0.1539], ["Ga", 0.6667, 0.6667, 0.1539], ["Ga", 0.8333, 1.0, 0.1539], ["Ga", 0.6667, 0.1667, 0.1539], ["Ga", 0.8333, 0.5, 0.1539], ["Ga", 0.0, 0.8333, 0.1539], ["Ga", 1.0, 0.3333, 0.1539], ["N", 0.0, 0.5, 0.1665], ["N", 0.1667, 0.8333, 0.1665], ["N", 0.0, 0.0, 0.1665], ["N", 0.1667, 0.3333, 0.1665], ["N", 0.3333, 0.6667, 0.1665], ["N", 0.3333, 0.1667, 0.1665], ["N", 0.5, 0.5, 0.1665], ["N", 0.6667, 0.8333, 0.1665], ["N", 0.5, 0.0, 0.1665], ["N", 0.6667, 0.3333, 0.1665], ["N", 0.8333, 0.6667, 0.1665], ["N", 0.8333, 0.1667, 0.1665], ["Ga", 0.0, 0.5, 0.2052], ["Ga", 0.1667, 0.8333, 0.2052], ["Ga", 0.0, 0.0, 0.2052], ["Ga", 0.1667, 0.3333, 0.2052], ["Ga", 0.3333, 0.6667, 0.2052], ["Ga", 0.3333, 0.1667, 0.2052], ["Ga", 0.5, 0.5, 0.2052], ["Ga", 0.6667, 0.8333, 0.2052], ["Ga", 0.5, 0.0, 0.2052], ["Ga", 0.6667, 0.3333, 0.2052], ["Ga", 0.8333, 0.6667, 0.2052], ["Ga", 0.8333, 0.1667, 0.2052], ["N", 0.1667, 0.6667, 0.2178], ["N", 0.3333, 1.0, 0.2178], ["N", 0.1667, 0.1667, 0.2178], ["N", 0.3333, 0.5, 0.2178], ["N", 0.5, 0.8333, 0.2178], ["N", 0.5, 0.3333, 0.2178], ["N", 0.6667, 0.6667, 0.2178], ["N", 0.8333, 1.0, 0.2178], ["N", 0.6667, 0.1667, 0.2178], ["N", 0.8333, 0.5, 0.2178], ["N", 0.0, 0.8333, 0.2178], ["N", 1.0, 0.3333, 0.2178], ["H", 0.3333, 1.0, 0.238], ["H", 0.1667, 0.1667, 0.238], ["H", 0.3333, 0.5, 0.238], ["H", 0.5, 0.8333, 0.238], ["H", 0.6667, 0.6667, 0.238], ["H", 0.6667, 0.1667, 0.238], ["H", 0.8333, 0.5, 0.238], ["H", 0.0, 0.8333, 0.238], ["H", 1.0, 0.3333, 0.238], ["Si", 0.8059, 0.6334, 0.623], ["O", 0.3228, 0.8003, 0.6349], ["O", 0.1887, 0.5549, 0.9325], ["O", 0.761, 0.9919, 0.8545], ["O", 0.7639, 0.774, 0.6282], ["O", 0.5888, 0.033, 0.7716], ["O", 0.5944, 0.9947, 0.8197], ["O", 0.6979, 0.8452, 0.9626], ["O", 0.9938, 0.4574, 0.9645], ["O", 0.7796, 0.046, 0.7409], ["O", 0.027, 0.1055, 0.9675], ["O", 0.1421, 0.283, 0.5898], ["P", 0.1092, 0.4127, 0.7481], ["O", 0.0202, 0.0761, 0.7339], ["O", 0.3666, 0.8072, 0.9294], ["P", 0.7236, 0.8755, 0.9329], ["Si", 0.1965, 0.4803, 0.6533], ["P", 0.4973, 0.9506, 0.936], ["O", 0.5103, 0.5306, 0.6699], ["P", 0.9006, 0.5638, 0.8923], ["N", 0.1899, 0.8716, 0.5917], ["O", 0.4951, 0.792, 0.7505], ["O", 0.7789, 0.5918, 0.8875], ["O", 0.9563, 0.7443, 0.6381], ["O", 0.0127, 0.018, 0.5904], ["P", 0.4958, 0.3218, 0.9559], ["O", 0.9569, 0.1482, 0.6241], ["P", 0.3772, 0.6683, 0.7317], ["O", 0.2839, 0.8675, 0.887], ["O", 0.6237, 0.9436, 0.925], ["O", 0.0515, 0.3369, 0.7727], ["N", 0.3313, 0.0383, 0.633], ["P", 0.6614, 0.0357, 0.8482], ["P", 0.6599, 0.8082, 0.6168], ["O", 0.1948, 0.4106, 0.9692], ["O", 0.9583, 0.6048, 0.6755], ["P", 0.9781, 0.2973, 0.6892], ["N", 0.0808, 0.5148, 0.6417], ["O", 0.8198, 0.1419, 0.9658], ["O", 0.3664, 0.939, 0.7974], ["P", 0.9445, 0.4828, 0.6561], ["O", 0.9399, 0.819, 0.6859], ["O", 0.3419, 0.1493, 0.5892], ["O", 0.6764, 0.3371, 0.5922], ["P", 0.9983, 0.7607, 0.6677], ["O", 0.8917, 0.131, 0.6948], ["N", 0.8578, 0.7108, 0.8416], ["Si", 0.4671, 0.8803, 0.6949], ["O", 0.0158, 0.6494, 0.8709], ["O", 0.0883, 0.8678, 0.9203], ["O", 0.437, 0.6206, 0.9198], ["P", 0.9379, 0.1433, 0.949], ["O", 0.2603, 0.1319, 0.6739], ["P", 0.3674, 0.8807, 0.8605], ["O", 0.8685, 0.0183, 0.929], ["O", 0.9596, 0.6025, 0.9202], ["Si", 0.182, 0.9327, 0.8941], ["O", 0.4687, 0.0144, 0.5912], ["Si", 0.7065, 0.3187, 0.8657], ["Si", 0.4602, 0.6253, 0.6861], ["P", 0.8063, 0.3694, 0.6083], ["O", 0.8421, 0.4054, 0.8872], ["O", 0.3314, 0.748, 0.8485], ["O", 0.588, 0.5763, 0.8554], ["O", 0.506, 0.6947, 0.6253], ["Si", 0.605, 0.9623, 0.7449], ["O", 0.629, 0.3215, 0.965], ["P", 0.7235, 0.5871, 0.8552], ["O", 0.4222, 0.3132, 0.6401], ["O", 0.7197, 0.4432, 0.8471], ["O", 0.1427, 0.7744, 0.9628], ["O", 0.2904, 0.4677, 0.6285], ["P", 0.5569, 0.4329, 0.6564], ["O", 0.774, 0.2323, 0.6244], ["P", 0.3896, 0.5705, 0.6074], ["O", 0.931, 0.4106, 0.5896], ["O", 0.5437, 0.7999, 0.6823], ["O", 0.4582, 0.5039, 0.5916], ["O", 0.49, 0.3088, 0.9254], ["O", 0.4993, 0.4561, 0.9645], ["O", 0.1649, 0.8426, 0.6672], ["O", 0.3375, 0.762, 0.7134], ["O", 0.3633, 0.1903, 0.966], ["P", 0.5261, 0.0529, 0.7979], ["O", 0.318, 0.629, 0.5905], ["P", 0.0925, 0.4188, 0.9497], ["O", 0.6895, 0.9522, 0.6282], ["O", 0.1988, 0.0566, 0.8093], ["P", 0.3062, 0.8991, 0.6512], ["N", 0.0094, 0.3103, 0.7234], ["O", 0.5618, 0.1954, 0.8039], ["O", 0.882, 0.7072, 0.9597], ["P", 0.3536, 0.6551, 0.9367], ["O", 0.8224, 0.6386, 0.5917], ["N", 0.018, 0.2823, 0.9325], ["Si", 0.0178, 0.7417, 0.9424], ["O", 0.0741, 0.8968, 0.8692], ["O", 0.5072, 0.9839, 0.9648], ["P", 0.0755, 0.1512, 0.6066], ["P", 0.9246, 0.1232, 0.7263], ["O", 0.7796, 0.0911, 0.584], ["O", 0.3481, 0.9929, 0.8452], ["P", 0.3265, 0.0065, 0.599], ["Si", 0.4548, 0.1786, 0.9056], ["O", 0.4877, 0.0654, 0.9209], ["O", 0.6406, 0.5244, 0.6326], ["N", 0.837, 0.479, 0.6321], ["N", 0.2303, 0.564, 0.7464], ["O", 0.7192, 0.773, 0.9148], ["O", 0.3873, 0.6767, 0.9662], ["O", 0.1762, 0.1559, 0.6285], ["O", 0.5623, 0.9975, 0.7167], ["O", 0.7246, 0.1999, 0.8509], ["O", 0.1157, 0.7964, 0.828], ["O", 0.414, 0.9581, 0.6748], ["P", 0.0103, 0.7669, 0.8499], ["Si", 0.2535, 0.9604, 0.8172], ["O", 0.5302, 0.9732, 0.8686], ["O", 0.2913, 0.0983, 0.8983], ["O", 0.6571, 0.8078, 0.5873], ["O", 0.3118, 0.588, 0.6729], ["N", 0.8879, 0.355, 0.6775], ["Si", 0.7973, 0.1055, 0.6145], ["P", 0.2996, 0.1602, 0.6463], ["O", 0.563, 0.2457, 0.8821], ["O", 0.114, 0.3344, 0.6733], ["O", 0.617, 0.3733, 0.674], ["N", 0.4432, 0.5896, 0.7181]]}, "structure_after_r2scan": {"lattice_angstrom": [[9.567, 5.524, 0.0], [-9.567, 5.524, 0.0], [0.0, 0.0, 50.628]], "sites_fractional": [["Ga", 0.9925, 0.4931, 0.5553], ["Ga", 0.1683, 0.8377, 0.557], ["Ga", 0.002, 0.9992, 0.5537], ["Ga", 0.163, 0.3274, 0.5533], ["Ga", 0.3292, 0.6653, 0.5542], ["Ga", 0.3344, 0.1653, 0.5526], ["Ga", 0.4949, 0.5019, 0.5555], ["Ga", 0.667, 0.8352, 0.5514], ["Ga", 0.4966, 0.0026, 0.5547], ["Ga", 0.6669, 0.3344, 0.5554], ["Ga", 0.8314, 0.6651, 0.5557], ["Ga", 0.8302, 0.163, 0.5512], ["N", 0.1605, 0.6632, 0.5435], ["N", 0.3336, 0.0002, 0.5397], ["N", 0.1674, 0.1651, 0.5407], ["N", 0.3283, 0.4973, 0.5417], ["N", 0.4963, 0.834, 0.542], ["N", 0.5019, 0.3387, 0.5429], ["N", 0.6634, 0.6639, 0.5421], ["N", 0.8358, 0.9974, 0.54], ["N", 0.6638, 0.168, 0.5414], ["N", 0.8317, 0.4997, 0.5419], ["N", 0.9974, 0.8307, 0.5425], ["N", 0.9992, 0.3314, 0.5413], ["Ga", 0.1653, 0.6667, 0.5041], ["Ga", 0.3331, 0.9994, 0.5025], ["Ga", 0.1668, 0.1662, 0.5025], ["Ga", 0.333, 0.4997, 0.5031], ["Ga", 0.4987, 0.8341, 0.5031], ["Ga", 0.5009, 0.3345, 0.5036], ["Ga", 0.6666, 0.6653, 0.5033], ["Ga", 0.8344, 0.9995, 0.5021], ["Ga", 0.665, 0.1668, 0.503], ["Ga", 0.8332, 0.5001, 0.5034], ["Ga", 0.0, 0.8327, 0.5038], ["Ga", 0.0005, 0.334, 0.5028], ["N", 0.0, 0.5, 0.4902], ["N", 0.1667, 0.8333, 0.4902], ["N", 0.0, 0.0, 0.4902], ["N", 0.1667, 0.3333, 0.4902], ["N", 0.3333, 0.6667, 0.4902], ["N", 0.3333, 0.1667, 0.4902], ["N", 0.5, 0.5, 0.4902], ["N", 0.6667, 0.8333, 0.4902], ["N", 0.5, 0.0, 0.4902], ["N", 0.6667, 0.3333, 0.4902], ["N", 0.8333, 0.6667, 0.4902], ["N", 0.8333, 0.1667, 0.4902], ["Ga", 0.0, 0.5, 0.4516], ["Ga", 0.1667, 0.8333, 0.4516], ["Ga", 0.0, 0.0, 0.4516], ["Ga", 0.1667, 0.3333, 0.4516], ["Ga", 0.3333, 0.6667, 0.4516], ["Ga", 0.3333, 0.1667, 0.4516], ["Ga", 0.5, 0.5, 0.4516], ["Ga", 0.6667, 0.8333, 0.4516], ["Ga", 0.5, 0.0, 0.4516], ["Ga", 0.6667, 0.3333, 0.4516], ["Ga", 0.8333, 0.6667, 0.4516], ["Ga", 0.8333, 0.1667, 0.4516], ["N", 0.1667, 0.6667, 0.4389], ["N", 0.3333, 1.0, 0.4389], ["N", 0.1667, 0.1667, 0.4389], ["N", 0.3333, 0.5, 0.4389], ["N", 0.5, 0.8333, 0.4389], ["N", 0.5, 0.3333, 0.4389], ["N", 0.6667, 0.6667, 0.4389], ["N", 0.8333, 1.0, 0.4389], ["N", 0.6667, 0.1667, 0.4389], ["N", 0.8333, 0.5, 0.4389], ["N", 0.0, 0.8333, 0.4389], ["N", 1.0, 0.3333, 0.4389], ["Ga", 0.1667, 0.6667, 0.4003], ["Ga", 0.3333, 1.0, 0.4003], ["Ga", 0.1667, 0.1667, 0.4003], ["Ga", 0.3333, 0.5, 0.4003], ["Ga", 0.5, 0.8333, 0.4003], ["Ga", 0.5, 0.3333, 0.4003], ["Ga", 0.6667, 0.6667, 0.4003], ["Ga", 0.8333, 1.0, 0.4003], ["Ga", 0.6667, 0.1667, 0.4003], ["Ga", 0.8333, 0.5, 0.4003], ["Ga", 0.0, 0.8333, 0.4003], ["Ga", 1.0, 0.3333, 0.4003], ["N", 0.0, 0.5, 0.3876], ["N", 0.1667, 0.8333, 0.3876], ["N", 0.0, 0.0, 0.3876], ["N", 0.1667, 0.3333, 0.3876], ["N", 0.3333, 0.6667, 0.3876], ["N", 0.3333, 0.1667, 0.3876], ["N", 0.5, 0.5, 0.3876], ["N", 0.6667, 0.8333, 0.3876], ["N", 0.5, 0.0, 0.3876], ["N", 0.6667, 0.3333, 0.3876], ["N", 0.8333, 0.6667, 0.3876], ["N", 0.8333, 0.1667, 0.3876], ["Ga", 0.0, 0.5, 0.349], ["Ga", 0.1667, 0.8333, 0.349], ["Ga", 0.0, 0.0, 0.349], ["Ga", 0.1667, 0.3333, 0.349], ["Ga", 0.3333, 0.6667, 0.349], ["Ga", 0.3333, 0.1667, 0.349], ["Ga", 0.5, 0.5, 0.349], ["Ga", 0.6667, 0.8333, 0.349], ["Ga", 0.5, 0.0, 0.349], ["Ga", 0.6667, 0.3333, 0.349], ["Ga", 0.8333, 0.6667, 0.349], ["Ga", 0.8333, 0.1667, 0.349], ["N", 0.1667, 0.6667, 0.3363], ["N", 0.3333, 1.0, 0.3363], ["N", 0.1667, 0.1667, 0.3363], ["N", 0.3333, 0.5, 0.3363], ["N", 0.5, 0.8333, 0.3363], ["N", 0.5, 0.3333, 0.3363], ["N", 0.6667, 0.6667, 0.3363], ["N", 0.8333, 1.0, 0.3363], ["N", 0.6667, 0.1667, 0.3363], ["N", 0.8333, 0.5, 0.3363], ["N", 0.0, 0.8333, 0.3363], ["N", 1.0, 0.3333, 0.3363], ["H", 0.3333, 1.0, 0.3162], ["H", 0.1667, 0.1667, 0.3162], ["H", 0.3333, 0.5, 0.3162], ["H", 0.5, 0.8333, 0.3162], ["H", 0.6667, 0.6667, 0.3162], ["H", 0.6667, 0.1667, 0.3162], ["H", 0.8333, 0.5, 0.3162], ["H", 0.0, 0.8333, 0.3162], ["H", 1.0, 0.3333, 0.3162], ["Ga", 0.0005, 0.4968, 0.0003], ["Ga", 0.162, 0.826, 0.9976], ["Ga", 0.0018, 0.0121, 0.9997], ["Ga", 0.1696, 0.3376, 0.0021], ["Ga", 0.3358, 0.6646, 0.0009], ["Ga", 0.3354, 0.1671, 0.0021], ["Ga", 0.5011, 0.4985, 0.0008], ["Ga", 0.6684, 0.8353, 0.9989], ["Ga", 0.4998, 0.9984, 0.0008], ["Ga", 0.6667, 0.3354, 0.0008], ["Ga", 0.8398, 0.675, 0.9958], ["Ga", 0.8312, 0.1654, 0.002], ["N", 0.1678, 0.6643, 0.0123], ["N", 0.3296, 0.9944, 0.0115], ["N", 0.1711, 0.1712, 0.0133], ["N", 0.3397, 0.5025, 0.0141], ["N", 0.5032, 0.8344, 0.0127], ["N", 0.5019, 0.3338, 0.0146], ["N", 0.6708, 0.6683, 0.0105], ["N", 0.8318, 0.9986, 0.0134], ["N", 0.6647, 0.1676, 0.0127], ["N", 0.8359, 0.5054, 0.0109], ["N", 0.0031, 0.8417, 0.0109], ["N", 0.9986, 0.3308, 0.0139], ["Ga", 0.167, 0.6666, 0.051], ["Ga", 0.332, 0.9982, 0.0508], ["Ga", 0.1669, 0.1671, 0.0517], ["Ga", 0.3347, 0.5007, 0.0519], ["Ga", 0.5011, 0.8334, 0.0512], ["Ga", 0.5003, 0.3338, 0.0521], ["Ga", 0.6681, 0.6672, 0.0502], ["Ga", 0.8331, 0.9992, 0.0515], ["Ga", 0.6662, 0.167, 0.0514], ["Ga", 0.8338, 0.5017, 0.0504], ["Ga", 0.0003, 0.8345, 0.0501], ["Ga", 0.9998, 0.3332, 0.0519], ["N", 0.0, 0.5, 0.0639], ["N", 0.1667, 0.8333, 0.0639], ["N", 0.0, 0.0, 0.0639], ["N", 0.1667, 0.3333, 0.0639], ["N", 0.3333, 0.6667, 0.0639], ["N", 0.3333, 0.1667, 0.0639], ["N", 0.5, 0.5, 0.0639], ["N", 0.6667, 0.8333, 0.0639], ["N", 0.5, 0.0, 0.0639], ["N", 0.6667, 0.3333, 0.0639], ["N", 0.8333, 0.6667, 0.0639], ["N", 0.8333, 0.1667, 0.0639], ["Ga", 0.0, 0.5, 0.1026], ["Ga", 0.1667, 0.8333, 0.1026], ["Ga", 0.0, 0.0, 0.1026], ["Ga", 0.1667, 0.3333, 0.1026], ["Ga", 0.3333, 0.6667, 0.1026], ["Ga", 0.3333, 0.1667, 0.1026], ["Ga", 0.5, 0.5, 0.1026], ["Ga", 0.6667, 0.8333, 0.1026], ["Ga", 0.5, 0.0, 0.1026], ["Ga", 0.6667, 0.3333, 0.1026], ["Ga", 0.8333, 0.6667, 0.1026], ["Ga", 0.8333, 0.1667, 0.1026], ["N", 0.1667, 0.6667, 0.1152], ["N", 0.3333, 1.0, 0.1152], ["N", 0.1667, 0.1667, 0.1152], ["N", 0.3333, 0.5, 0.1152], ["N", 0.5, 0.8333, 0.1152], ["N", 0.5, 0.3333, 0.1152], ["N", 0.6667, 0.6667, 0.1152], ["N", 0.8333, 1.0, 0.1152], ["N", 0.6667, 0.1667, 0.1152], ["N", 0.8333, 0.5, 0.1152], ["N", 0.0, 0.8333, 0.1152], ["N", 1.0, 0.3333, 0.1152], ["Ga", 0.1667, 0.6667, 0.1539], ["Ga", 0.3333, 1.0, 0.1539], ["Ga", 0.1667, 0.1667, 0.1539], ["Ga", 0.3333, 0.5, 0.1539], ["Ga", 0.5, 0.8333, 0.1539], ["Ga", 0.5, 0.3333, 0.1539], ["Ga", 0.6667, 0.6667, 0.1539], ["Ga", 0.8333, 1.0, 0.1539], ["Ga", 0.6667, 0.1667, 0.1539], ["Ga", 0.8333, 0.5, 0.1539], ["Ga", 0.0, 0.8333, 0.1539], ["Ga", 1.0, 0.3333, 0.1539], ["N", 0.0, 0.5, 0.1665], ["N", 0.1667, 0.8333, 0.1665], ["N", 0.0, 0.0, 0.1665], ["N", 0.1667, 0.3333, 0.1665], ["N", 0.3333, 0.6667, 0.1665], ["N", 0.3333, 0.1667, 0.1665], ["N", 0.5, 0.5, 0.1665], ["N", 0.6667, 0.8333, 0.1665], ["N", 0.5, 0.0, 0.1665], ["N", 0.6667, 0.3333, 0.1665], ["N", 0.8333, 0.6667, 0.1665], ["N", 0.8333, 0.1667, 0.1665], ["Ga", 0.0, 0.5, 0.2052], ["Ga", 0.1667, 0.8333, 0.2052], ["Ga", 0.0, 0.0, 0.2052], ["Ga", 0.1667, 0.3333, 0.2052], ["Ga", 0.3333, 0.6667, 0.2052], ["Ga", 0.3333, 0.1667, 0.2052], ["Ga", 0.5, 0.5, 0.2052], ["Ga", 0.6667, 0.8333, 0.2052], ["Ga", 0.5, 0.0, 0.2052], ["Ga", 0.6667, 0.3333, 0.2052], ["Ga", 0.8333, 0.6667, 0.2052], ["Ga", 0.8333, 0.1667, 0.2052], ["N", 0.1667, 0.6667, 0.2178], ["N", 0.3333, 1.0, 0.2178], ["N", 0.1667, 0.1667, 0.2178], ["N", 0.3333, 0.5, 0.2178], ["N", 0.5, 0.8333, 0.2178], ["N", 0.5, 0.3333, 0.2178], ["N", 0.6667, 0.6667, 0.2178], ["N", 0.8333, 1.0, 0.2178], ["N", 0.6667, 0.1667, 0.2178], ["N", 0.8333, 0.5, 0.2178], ["N", 0.0, 0.8333, 0.2178], ["N", 1.0, 0.3333, 0.2178], ["H", 0.3333, 1.0, 0.238], ["H", 0.1667, 0.1667, 0.238], ["H", 0.3333, 0.5, 0.238], ["H", 0.5, 0.8333, 0.238], ["H", 0.6667, 0.6667, 0.238], ["H", 0.6667, 0.1667, 0.238], ["H", 0.8333, 0.5, 0.238], ["H", 0.0, 0.8333, 0.238], ["H", 1.0, 0.3333, 0.238], ["Si", 0.8116, 0.6458, 0.6228], ["O", 0.3445, 0.821, 0.6343], ["O", 0.1814, 0.5586, 0.9322], ["O", 0.7455, 0.0058, 0.851], ["O", 0.7702, 0.7883, 0.6266], ["O", 0.5682, 0.0637, 0.7698], ["O", 0.575, 0.0118, 0.8175], ["O", 0.6914, 0.8529, 0.9626], ["O", 0.9888, 0.4593, 0.9644], ["O", 0.7833, 0.0871, 0.7448], ["O", 0.0213, 0.1062, 0.967], ["O", 0.1461, 0.2908, 0.59], ["P", 0.1182, 0.4467, 0.75], ["O", 0.0174, 0.1019, 0.7373], ["O", 0.3569, 0.8134, 0.9289], ["P", 0.7154, 0.8809, 0.9329], ["Si", 0.2023, 0.4975, 0.6553], ["P", 0.4887, 0.9567, 0.9354], ["O", 0.5224, 0.5468, 0.6716], ["P", 0.8847, 0.5704, 0.8918], ["N", 0.1981, 0.8849, 0.5917], ["O", 0.5074, 0.8232, 0.7517], ["O", 0.7646, 0.6012, 0.8881], ["O", 0.9649, 0.7612, 0.6363], ["O", 0.0186, 0.0269, 0.5906], ["P", 0.4927, 0.3257, 0.9559], ["O", 0.965, 0.1554, 0.6251], ["P", 0.3952, 0.6965, 0.733], ["O", 0.2721, 0.8752, 0.8863], ["O", 0.6152, 0.9482, 0.925], ["O", 0.0524, 0.3772, 0.7747], ["N", 0.3431, 0.0541, 0.6327], ["P", 0.6449, 0.0495, 0.8458], ["P", 0.6617, 0.8199, 0.6167], ["O", 0.1922, 0.417, 0.9691], ["O", 0.9569, 0.6276, 0.6752], ["P", 0.9822, 0.3212, 0.6913], ["N", 0.0926, 0.5421, 0.6442], ["O", 0.8174, 0.1483, 0.9658], ["O", 0.3465, 0.9579, 0.7964], ["P", 0.9514, 0.5044, 0.6573], ["O", 0.9615, 0.8576, 0.6825], ["O", 0.3512, 0.1616, 0.5887], ["O", 0.6869, 0.3454, 0.5925], ["P", 0.0095, 0.7841, 0.6657], ["O", 0.8924, 0.1574, 0.6981], ["N", 0.8415, 0.723, 0.8423], ["Si", 0.4807, 0.9002, 0.6947], ["O", 0.9999, 0.6574, 0.8707], ["O", 0.077, 0.8694, 0.9204], ["O", 0.43, 0.6293, 0.9191], ["P", 0.9333, 0.1469, 0.9489], ["O", 0.2691, 0.1429, 0.6739], ["P", 0.3529, 0.8905, 0.8592], ["O", 0.8604, 0.0239, 0.9286], ["O", 0.9452, 0.6041, 0.9199], ["Si", 0.1698, 0.9383, 0.8941], ["O", 0.4767, 0.0259, 0.5907], ["Si", 0.6876, 0.3292, 0.8644], ["Si", 0.4738, 0.6447, 0.6874], ["P", 0.8172, 0.3826, 0.609], ["O", 0.8236, 0.4121, 0.8861], ["O", 0.3168, 0.7584, 0.8469], ["O", 0.5738, 0.5955, 0.8569], ["O", 0.5104, 0.7039, 0.626], ["Si", 0.6084, 0.9941, 0.7458], ["O", 0.6274, 0.3281, 0.9647], ["P", 0.7067, 0.601, 0.8561], ["O", 0.4289, 0.33, 0.6406], ["O", 0.6982, 0.4561, 0.8471], ["O", 0.1315, 0.7724, 0.9626], ["O", 0.2911, 0.4806, 0.6296], ["P", 0.5648, 0.4478, 0.6575], ["O", 0.7881, 0.2473, 0.6253], ["P", 0.3919, 0.5798, 0.6084], ["O", 0.9424, 0.4253, 0.5903], ["O", 0.5527, 0.8177, 0.6811], ["O", 0.4587, 0.5115, 0.5924], ["O", 0.4857, 0.315, 0.9254], ["O", 0.4935, 0.4585, 0.9646], ["O", 0.1747, 0.8508, 0.6651], ["O", 0.3527, 0.7843, 0.7136], ["O", 0.3616, 0.1926, 0.9658], ["P", 0.5047, 0.0739, 0.797], ["O", 0.3224, 0.6384, 0.5908], ["P", 0.0887, 0.4228, 0.9496], ["O", 0.6932, 0.9643, 0.6283], ["O", 0.17, 0.063, 0.8102], ["P", 0.3203, 0.9146, 0.6507], ["N", 0.0187, 0.3414, 0.7254], ["O", 0.5389, 0.2145, 0.8043], ["O", 0.8727, 0.7098, 0.96], ["P", 0.3461, 0.6624, 0.9362], ["O", 0.8216, 0.6448, 0.5913], ["N", 0.0162, 0.2861, 0.9325], ["Si", 0.0067, 0.7423, 0.9421], ["O", 0.0607, 0.9062, 0.8696], ["O", 0.4975, 0.9911, 0.9642], ["P", 0.0817, 0.1596, 0.607], ["P", 0.9272, 0.1553, 0.7297], ["O", 0.7957, 0.1075, 0.5849], ["O", 0.3289, 0.0017, 0.8447], ["P", 0.3354, 0.0193, 0.5989], ["Si", 0.4432, 0.1837, 0.9054], ["O", 0.4815, 0.0716, 0.9198], ["O", 0.6486, 0.5407, 0.6338], ["N", 0.8453, 0.4939, 0.6322], ["N", 0.2476, 0.5902, 0.7468], ["O", 0.711, 0.778, 0.9149], ["O", 0.38, 0.6849, 0.9656], ["O", 0.1874, 0.1669, 0.6279], ["O", 0.5773, 0.0204, 0.7158], ["O", 0.7063, 0.2133, 0.849], ["O", 0.0978, 0.8041, 0.8279], ["O", 0.4232, 0.9752, 0.6747], ["P", 0.9944, 0.7775, 0.85], ["Si", 0.2314, 0.9718, 0.8169], ["O", 0.516, 0.9848, 0.8667], ["O", 0.2784, 0.1033, 0.8995], ["O", 0.6501, 0.8201, 0.5873], ["O", 0.3215, 0.5974, 0.6749], ["N", 0.8933, 0.3787, 0.6789], ["Si", 0.8068, 0.1178, 0.6155], ["P", 0.3097, 0.1746, 0.6465], ["O", 0.5445, 0.2518, 0.881], ["O", 0.1136, 0.3499, 0.6747], ["O", 0.6232, 0.3836, 0.6742], ["N", 0.4674, 0.6233, 0.7197]]}, "definitions": "The barrier for holes is the channel's valence edge less the insulator's, and that for electrons is the insulator's conduction edge less the channel's. By our own rule, the glass's valence edge passes over one filled level for every 20 anions, which in oxides usually puts it 0.2 to 0.7 eV under the highest, and with nitrogen can put it further. Its conduction edge passes over up to as many empty levels that are spread over fewer than ten atoms.", "notes_on_the_results": {"why_null": "Most of this design's stacks have no gap, so charge can cross their interfaces and pin the line-up. The mean barriers are left null, as are those of each stack with no gap."}, "run_times": ["r²SCAN and HSE06 on the channel's crystal (4 atoms): 11 s on 16 vCPUs (Intel Xeon).", "melt, quench and vibrations of the glass with PET-MAD, 6 runs (110 atoms): 2,059 to 2,691 s each on 4 vCPUs (AMD EPYC).", "r²SCAN relaxation of the glass in the DFT code, with no result: 6,489 s on 16 vCPUs (Intel Xeon).", "r²SCAN relaxation of the glass in the DFT code, 5 runs (110 atoms): 301 to 938 s each on 16 vCPUs (Intel Xeon).", "levels of the glass in the DFT code, once with HSE06 and twice with dielectric-dependent PBE0, 5 runs (110 atoms): 314 to 472 s each on 16 vCPUs (Intel Xeon).", "melt and quench of the insulator on the channel with PET-MAD, 10 runs (296 atoms): 1,608 to 2,346 s each on 16 vCPUs (AMD EPYC).", "r²SCAN relaxation of the stack in the DFT code, 10 runs (386 atoms): 638 to 2,522 s each on 16 vCPUs (Intel Xeon)."]}